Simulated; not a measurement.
{"material": "amorphous W₇₄Pt₁₉Al₇", "family": "amorphous metals", "design": {"base": "W", "second": "Al", "second_percent": 7, "third": "Pt", "third_percent": 19, "fourth": null, "fourth_percent": 0}, "nominal_atomic_percent": {"Al": 7.0, "Pt": 19.0, "W": 74.0}, "method": "One cell of this glass, which learned potentials quenched from the melt and DFT then relaxed. One cell's values scatter about the glass's. So fast a quench leaves more disorder than a real glass has, and the composition may really crystallise or unmix. VASP then calculated the cells in r²SCAN at one k-point, without spin. A cell counts as relaxed if no force is over 0.15 eV/Å. For the moduli, our DFT code relaxed the atoms of this cell further, to a tolerance of 0.01 eV/Å, in r²SCAN at one k-point, at VASP's volume and with spin treated as in VASP. Atoms moved by up to 0.37 Å, so the moduli are of a slightly different structure from the other values'. Our DFT code then relaxed the atoms again under each of six strains, at ±1%. A cell gives no moduli if an atom then moves by over 0.15 Å. One k-point is coarse for a metal, so a finer mesh could move the moduli either way. The moduli are Voigt's averages, an upper bound. Neighbours are counted within the mean of their solid-angle shells, and their means are over the atoms. The mean bond length averages each kind of bond's median. The formation energy is from the elements' crystals and molecules, whose runs had their own cutoff and k-meshes, with no correction.", "check_against_measurements": {"summary": "Against measurements on amorphous metals, this method's mean error, and its root-mean-square error in a change, were: density 3% high and 9% (31 cases); Young's modulus 9% low and 17% (58 cases, and 2 with no value). Over amorphous materials of all sorts, they were 1% high and 2% for 50 bond lengths, and 1% high and 13% for 53 coordination numbers. No formation energy or thermal conductivity was compared. Magnetisations were compared almost only for alloys rich in Fe, Co and Ni. The spins start parallel, so a dilute alloy can keep a moment here and really be no ferromagnet, as Co₄₅Y₅₅ did, with 0.12 T. Moduli for which DFT relaxed the atoms under strain, as here, weren't compared with measurements. In those that were, a learned potential proposed how the atoms shift, which relaxes them less fully, and so gives stiffer values. So this record's method is probably further below measured moduli, on average, than that comparison shows.", "properties": {"density": {"bar": "missed, with an error in a change of 9%, against a bar of 5.5% and 80% for predicting no change", "least_change_taken_as_resolved": "10%"}, "Young's modulus": {"bar": "unchecked", "least_change_taken_as_resolved": "22%"}}}, "atoms_in_the_cell": {"Al": 6, "Pt": 19, "W": 73}, "density_g_per_cm3": 18.186, "youngs_modulus_gpa": 156.828, "mean_coordination": 12.408, "mean_bond_length_angstrom": 2.84, "formation_energy_ev_per_atom": 0.186, "bulk_modulus_gpa": 265.242, "shear_modulus_gpa": 55.952, "failures": [], "structure_from_the_learned_potential": {"cubic_cell_side_angstrom": 11.644, "positions_angstrom": {"Al": [[9.158, 7.307, 3.94], [3.861, 7.6, 0.14], [1.906, 4.787, 8.419], [1.227, 11.274, 11.116], [2.371, 3.565, 10.795], [10.545, 1.791, 5.312]], "Pt": [[4.674, 0.545, 3.363], [10.225, 5.547, 2.746], [2.514, 11.544, 1.706], [8.875, 9.008, 1.9], [3.45, 5.659, 10.032], [7.666, 2.209, 11.303], [2.766, 10.888, 5.322], [10.464, 11.446, 10.674], [0.753, 4.036, 4.982], [10.677, 9.281, 3.998], [11.284, 5.157, 9.527], [0.42, 2.068, 10.484], [5.277, 5.888, 5.347], [6.33, 9.988, 9.896], [6.749, 10.498, 2.858], [5.814, 6.144, 11.363], [3.098, 1.099, 10.55], [11.557, 8.848, 10.671], [2.032, 9.15, 0.614]], "W": [[1.258, 7.637, 8.659], [6.385, 8.745, 0.684], [8.851, 3.937, 1.272], [4.269, 9.332, 2.485], [9.903, 1.408, 1.173], [3.125, 6.635, 6.959], [1.124, 8.73, 6.201], [5.764, 5.412, 8.107], [6.456, 7.989, 3.917], [8.436, 2.871, 3.756], [7.83, 6.717, 6.293], [10.166, 8.014, 6.365], [9.707, 2.807, 9.733], [8.051, 9.562, 5.038], [3.509, 9.259, 7.427], [3.626, 8.126, 4.731], [5.195, 3.398, 3.792], [7.367, 7.32, 9.389], [4.257, 2.124, 1.144], [0.081, 6.028, 6.913], [10.952, 0.947, 8.013], [0.627, 6.811, 4.444], [1.509, 1.521, 5.869], [6.981, 0.972, 4.789], [8.852, 9.184, 10.683], [1.602, 9.514, 3.346], [11.459, 10.975, 5.859], [0.456, 0.411, 3.434], [10.562, 9.929, 8.319], [2.684, 2.532, 3.518], [9.674, 4.709, 5.383], [3.902, 0.126, 7.997], [11.405, 3.395, 7.436], [4.444, 2.864, 8.39], [8.945, 4.971, 7.933], [1.939, 2.06, 8.262], [5.064, 11.155, 0.635], [7.398, 5.292, 3.786], [11.162, 10.512, 1.501], [5.242, 3.614, 10.743], [1.471, 10.767, 8.301], [5.747, 8.128, 6.806], [7.958, 9.405, 7.828], [8.736, 2.406, 7.002], [11.486, 7.803, 1.81], [6.336, 4.064, 1.481], [9.918, 7.33, 8.899], [2.983, 5.356, 4.143], [4.729, 7.824, 9.298], [9.963, 6.696, 11.616], [6.403, 0.803, 7.454], [2.479, 7.155, 2.293], [3.376, 3.972, 6.281], [3.573, 4.694, 1.254], [11.217, 4.249, 0.325], [8.313, 0.286, 9.23], [5.691, 0.876, 10.169], [1.212, 6.477, 11.466], [5.499, 10.492, 5.613], [6.887, 1.452, 2.065], [5.068, 6.439, 2.488], [11.088, 2.821, 2.945], [8.175, 4.945, 10.515], [7.899, 11.198, 0.417], [6.572, 3.657, 6.151], [7.072, 3.02, 8.876], [7.775, 6.579, 1.437], [1.398, 2.242, 1.301], [3.595, 9.981, 10.194], [1.129, 4.889, 2.297], [4.334, 1.583, 5.809], [8.889, 11.456, 6.445], [9.324, 0.044, 3.34]]}}, "structure_relaxed_by_dft": {"cubic_cell_side_angstrom": 11.644, "positions_angstrom": {"Al": [[9.126, 7.307, 3.942], [3.84, 7.603, 0.109], [1.824, 4.801, 8.421], [1.161, 11.19, 10.968], [2.516, 3.467, 10.717], [10.516, 1.732, 5.275]], "Pt": [[4.596, 0.541, 3.396], [10.265, 5.588, 2.751], [2.467, 11.525, 1.62], [8.868, 9.06, 1.878], [3.428, 5.628, 10.018], [7.722, 2.24, 11.316], [2.805, 10.884, 5.355], [10.426, 11.563, 10.7], [0.78, 4.06, 5.012], [10.633, 9.208, 3.976], [11.233, 5.171, 9.528], [0.469, 2.122, 10.448], [5.338, 5.85, 5.301], [6.259, 10.015, 9.882], [6.715, 10.506, 2.887], [5.803, 6.151, 11.389], [3.072, 0.997, 10.604], [11.469, 8.831, 10.74], [1.977, 9.13, 0.607]], "W": [[1.239, 7.627, 8.668], [6.349, 8.773, 0.716], [8.89, 3.979, 1.281], [4.224, 9.348, 2.484], [9.897, 1.419, 1.228], [3.148, 6.592, 6.959], [1.151, 8.698, 6.16], [5.724, 5.457, 8.038], [6.418, 8.007, 3.93], [8.403, 2.87, 3.817], [7.838, 6.775, 6.292], [10.149, 8.105, 6.389], [9.74, 2.791, 9.675], [8.029, 9.577, 5.062], [3.492, 9.231, 7.433], [3.65, 8.082, 4.722], [5.238, 3.41, 3.802], [7.35, 7.332, 9.426], [4.213, 2.121, 1.137], [0.028, 6.098, 6.894], [10.958, 0.926, 7.995], [0.784, 6.8, 4.418], [1.485, 1.564, 5.863], [7.001, 0.931, 4.8], [8.803, 9.233, 10.681], [1.546, 9.586, 3.337], [11.535, 10.963, 5.759], [0.508, 0.503, 3.372], [10.595, 9.943, 8.366], [2.735, 2.539, 3.541], [9.717, 4.67, 5.385], [4.027, 0.063, 8.088], [11.393, 3.394, 7.426], [4.484, 2.774, 8.456], [8.94, 4.975, 7.894], [2.0, 2.086, 8.25], [5.035, 11.146, 0.655], [7.437, 5.299, 3.779], [11.125, 10.595, 1.49], [5.344, 3.631, 10.748], [1.495, 10.845, 8.083], [5.721, 8.107, 6.81], [7.953, 9.397, 7.865], [8.742, 2.393, 6.982], [11.487, 7.826, 1.849], [6.361, 4.051, 1.499], [9.893, 7.336, 8.883], [3.035, 5.295, 4.128], [4.731, 7.793, 9.283], [9.97, 6.698, 0.006], [6.445, 0.748, 7.491], [2.485, 7.181, 2.293], [3.485, 4.0, 6.361], [3.58, 4.692, 1.206], [11.23, 4.264, 0.307], [8.333, 0.27, 9.214], [5.732, 0.912, 10.264], [1.212, 6.501, 11.469], [5.46, 10.489, 5.594], [6.802, 1.462, 2.068], [5.075, 6.423, 2.474], [11.042, 2.87, 2.98], [8.181, 4.96, 10.519], [7.832, 11.218, 0.431], [6.438, 3.511, 6.231], [7.109, 3.011, 8.861], [7.787, 6.591, 1.437], [1.433, 2.329, 1.311], [3.504, 9.919, 10.171], [1.159, 4.87, 2.298], [4.297, 1.546, 5.883], [8.989, 11.391, 6.468], [9.288, 11.588, 3.281]]}}, "run_times": ["tight r²SCAN relaxation in our DFT code, 6 runs (98 to 102 atoms): 38 to 429 s each on 16 vCPUs (AMD EPYC, Intel Xeon).", "r²SCAN relaxations in our DFT code at a strain of each sign, 21 runs (98 to 102 atoms): 90 to 397 s each on 16 vCPUs (AMD EPYC, Intel Xeon)."]}